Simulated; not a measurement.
{"formula": "CaV2O(PO4)2", "space_group": "Pnma", "property": "band gap", "method": {"name": "HSE06, without phonons or spin–orbit coupling", "program": "dft", "known_error": "In our tests on seven magnetic oxides of Ti or V, HSE06's gap was 0.9 to 2.2 eV wider than the measured one."}, "notes": ["HSE06 can hold up moments and open a false gap in a compound that is really a metal, as many with one d electron or a mixed valence are.", "The remaining notes are on the crystal's structure and ground state.", "r²SCAN+U can choose the wrong magnetic order, or give one to a crystal that really has none."], "caution": "The crystal's structure or ground state is in some doubt; see the notes after the results.", "structure": {"cell": {"a": 14.141, "b": 6.485, "c": 7.335}, "sites": [["Ca", "4c", 0.2192, 0.25, 0.1137], ["V", "4a", 0, 0, 0], ["V", "4c", 0.1189, 0.25, 0.6494], ["P", "4c", 0.3095, 0.25, 0.6143], ["P", "4c", 0.4314, 0.25, 0.1391], ["O", "4c", 0.0074, 0.25, 0.505], ["O", "4c", 0.0567, 0.25, 0.8775], ["O", "4c", 0.2357, 0.25, 0.4596], ["O", "4c", 0.2486, 0.25, 0.7883], ["O", "4c", 0.4816, 0.25, 0.3271], ["O", "8d", 0.1281, 0.5549, 0.1092], ["O", "8d", 0.1347, 0.5636, 0.6294]], "relaxed_in": "r²SCAN+U (U = 1 eV on V)", "starting_structure": "a measured one from the Crystallography Open Database"}, "values": {"band_gap_eV": 2.43, "gap_type": "direct", "valence_top_at": "Γ", "conduction_bottom_at": "Γ", "least_direct_gap_eV": 2.43, "sizes_of_the_largest_moments_within_atomic_spheres_μB": {"V": 1.59}}, "ground_state": {"method": "r²SCAN+U", "program": "dft", "energy_above_hull_meV_per_atom": 0, "band_gap_eV": 0.92, "magnetic_order": "ferromagnetic", "kind_of_order_is_decided_in_this_method": false}, "notes_on_the_results": {"notes": ["Both edges belong to the majority spin.", "The remaining notes are on the crystal's structure and ground state.", "The magnetic order is undecided, since the lowest states are too close to rank with confidence."]}, "run_times": {"this_property": ["HSE06 single point with band energies (56 atoms, 18 k-points, bands at 6 k-points, spin-polarised): 2.7 min on 32 vCPUs (AMD EPYC)."]}}